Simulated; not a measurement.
{"formula": "Y2MnPt3Al4", "space_group": "P-4m2", "property": "electric field gradients and quadrupole couplings", "method": {"name": "r²SCAN", "program": "dft", "known_error": "These runs use the DFT code's usual PAW data, as the ground state did."}, "notes": ["The gradients are for atoms at rest. Vzz is the tensor's principal value of largest size. A coupling is the size of eQVzz/h, for the isotope's tabulated quadrupole moment Q (Stone, IAEA, INDC(NDS)-0833, 2021). A site's number counts its element's sites in the structure's order.", "Spin–orbit coupling is left out, which can move the gradients at and beside Pt. In our tests it moved some heavy elements' by next to nothing, and Bi's in Bi₂Se₃ by over half.", "At Y, Mn, Al1, Al2 and Al3, a coarser mesh of k-points may change the gradient by up to a quarter, or by 0.04 × 10²¹ V/m² where it is small.", "The remaining notes are on the crystal's structure and ground state.", "r²SCAN can give a metal moments that are too large, or that the real one lacks, and can choose the wrong order."], "caution": "Some of these results are doubtful; see the notes after them.", "structure": {"cell": {"a": 4.113, "c": 10.853}, "sites": [["Y", "2g", 0, 0.5, 0.2517], ["Mn", "1a", 0, 0, 0], ["Pt", "1b", 0.5, 0.5, 0], ["Pt", "2g", 0, 0.5, 0.6343], ["Al", "1c", 0.5, 0.5, 0.5], ["Al", "1d", 0, 0, 0.5], ["Al", "2g", 0, 0.5, 0.862]], "relaxed_in": "r²SCAN", "starting_structure": "a calculated one from the Alexandria database"}, "values": {"sites": {"Y": {"Vzz_1e21_V_per_m2": 4.92, "asymmetry": 0.41}, "Mn": {"Vzz_1e21_V_per_m2": -1.36, "asymmetry": 0.77, "isotope": "55Mn", "quadrupole_coupling_size_MHz": 10.8, "highest_NQR_line_MHz": 2.97}, "Pt1": {"Vzz_1e21_V_per_m2": 4.83, "asymmetry": 1.0}, "Pt2": {"Vzz_1e21_V_per_m2": -11.5, "asymmetry": 0.95, "Vzz_axis": "at right angles to c"}, "Al1": {"Vzz_1e21_V_per_m2": 0.69, "asymmetry": 0.26, "isotope": "27Al", "quadrupole_coupling_size_MHz": 2.45, "highest_NQR_line_MHz": 0.726}, "Al2": {"Vzz_1e21_V_per_m2": 0.67, "asymmetry": 0.47, "isotope": "27Al", "quadrupole_coupling_size_MHz": 2.36, "highest_NQR_line_MHz": 0.682}, "Al3": {"Vzz_1e21_V_per_m2": 1.26, "asymmetry": 0.8, "isotope": "27Al", "quadrupole_coupling_size_MHz": 4.46, "highest_NQR_line_MHz": 1.22}}}, "ground_state": {"method": "r²SCAN", "program": "dft", "energy_above_hull_meV_per_atom": 35, "magnetic_order": "antiferromagnetic"}, "notes_on_the_results": {"notes": ["By Löwdin's projections in the DFT code, Pt1's d orbitals hold 9.01 electrons, and dxy + dx²−y² − (dxz + dyz)/2 − dz² is −0.01, with z along the axis of Vzz; Pt2's d orbitals hold 9.06 electrons, and dxy + dx²−y² − (dxz + dyz)/2 − dz² is −0.01, with z along the axis of Vzz. These counts move charge from anions to cations, so they compare only between sites with like neighbours, and to about 0.03 electron. A positive imbalance makes Vzz more positive, but uneven p orbitals, which aren't counted, often outweigh it.", "The gradient at Pt1 and Pt2 is what is left of large parts that cancel.", "We haven't compared a gradient at Pt1 and Pt2 with measurement, so the known error doesn't cover it.", "The gradients are those of the magnetic state, whose order, uneven filling of the orbitals or slight distortion can give a site a gradient or an asymmetry that the structure's symmetry forbids. Where it makes a site's atoms differ, the largest is given. Vzz runs from −11.5 to +10.0 at Pt2, from +4.16 to +4.92 at Y and from −1.03 to +1.26 at Al3. An NQR line leaves out the hyperfine field of that order, which would split it.", "Where the asymmetry is near 1, Vzz's sign and axis say little.", "The remaining notes are on the crystal's structure and ground state.", "In its magnetic order, a distortion strains the crystal by up to 2.2% and shifts atoms by up to 0.04 Å, which is averaged out in the structure that is given."]}, "run_times": {"this_property": ["r²SCAN single point with electric field gradients (20 atoms, 520 k-points, spin-polarised): 93 s on 16 vCPUs (Intel Xeon).", "r²SCAN single point with electric field gradients on a coarser k-mesh as a check (20 atoms, 240 k-points, spin-polarised): 3.0 min on 16 vCPUs (Intel Xeon).", "r²SCAN single point (20 atoms, 240 k-points, spin-polarised): 60 s on 16 vCPUs (AMD EPYC).", "Together these used 89 vCPU-minutes."]}}